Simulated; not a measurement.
{"formula": "InTe", "space_group": "P6_3/mmc", "property": "band gap", "method": {"name": "HSE06, without phonons or spin–orbit coupling, but for the values that name the coupling", "program": "dft", "known_error": "In our tests HSE06 closed several narrow gaps, of up to 0.3 eV, and an optical one of 0.75 eV. A zero can also be false where the real crystal has a lower symmetry."}, "notes": ["The calculation keeps the crystal's symmetry, so it could miss a gap that needs orbitals or charges to order, or atoms to pair."], "caution": "The crystal's structure or ground state is in some doubt; see the notes after the results.", "structure": {"cell": {"a": 4.264, "c": 7.61}, "sites": [["In", "2a", 0, 0, 0], ["Te", "2c", "1/3", "2/3", 0.25]], "relaxed_in": "r²SCAN+rVV10", "starting_structure": "a calculated one from the Alexandria database"}, "values": {"band_gap_eV": 0.0, "band_gap_with_spin_orbit_eV": 0.0}, "measured": ["Measured on InTe (tetragonal TlSe-type, I4/mcm): band gap 0.4 eV (77 K, scanning tunnelling spectroscopy).", "Measured on InTe (I4/mcm): band gap 0.22 eV (polycrystal, optical absorption)."], "ground_state": {"method": "r²SCAN+rVV10", "program": "dft", "energy_above_hull_meV_per_atom": 61, "band_gap_eV": 0.0, "band_gap_with_spin_orbit_eV": 0.0, "magnetic_order": "none"}, "notes_on_the_results": {"notes": ["When HSE06 is made self-consistent with spin–orbit coupling, there is still no gap.", "The remaining notes are on the crystal's structure and ground state.", "The crystal lies 61 meV per atom above another structure of this formula, one built by analogy with a form of InSe, in space group R3m."]}, "run_times": {"this_property": ["HSE06 single point with band energies (4 atoms, 196 k-points, bands at 5 k-points): 12 s on 16 vCPUs (AMD EPYC).", "r²SCAN+SOC single point with band energies (4 atoms, 320 k-points, with a search for the band edges over many further k-points): 5 s on 16 vCPUs (Intel Xeon).", "HSE06+SOC single point with band energies (4 atoms, 196 k-points, bands at 2 k-points): 2.9 min on 16 vCPUs (Intel Xeon).", "r²SCAN single point, 2 runs (4 atoms): 4 s (81 k-points) and 19 s (2,304 k-points) on 4 vCPUs (Intel Xeon).", "r²SCAN single point with band energies (4 atoms, 405 k-points, bands at 168 k-points): 11 s on 4 vCPUs (Intel Xeon).", "Together these used 53 vCPU-minutes."]}}